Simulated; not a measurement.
{"formula": "HoCrO4", "space_group": "I4_1/a", "property": "effective masses", "method": {"name": "r²SCAN+U without spin–orbit coupling or phonons, as the bare bands' conductivity masses, averaged over each edge's carriers at 300 K", "program": "Our DFT code and BoltzTraP2 26.3.1"}, "notes": ["A carrier's mass is the harmonic mean over directions.", "The distance to the next band is the least at one k-point, among the states within 0.1 eV of the edge.", "Real 4f levels, which are left out, can lie within the gap, and then take the place of a band edge.", "The moments are held in their order, which a real crystal may have lost at 300 K. Another order, even of nearly the same energy, can halve or double a heavy mass.", "These masses can depend strongly on the U, and with the same U two codes differed by a quarter in one of our tests. Real carriers in such a crystal may hop as small polarons, which are left out.", "Coordinates of k are in the reciprocal axes of the conventional cell.", "The remaining notes are on the crystal's structure and ground state.", "A real form can lie above another if it is made at high pressure or temperature. DFT can also misrank two forms, as r²SCAN puts rutile above anatase, and hcp Co above bcc.", "Ho is calculated as trivalent, with its 4f electrons held in the core, so their moment and levels are left out. Its PAW file is pslibrary's, regenerated with an added f projector that was set by agreement with VASP.", "r²SCAN+U can choose the wrong magnetic order, or give one to a crystal that really has none."], "caution": "Some of these results are doubtful; see the notes after them.", "structure": {"origin_choice": 2, "cell": {"a": 4.979, "c": 11.162}, "sites": [["Ho", "4a", 0, 0.25, 0.125], ["Cr", "4b", 0, 0.25, 0.625], ["O", "16f", 0.1444, -0.0079, 0.7028]], "relaxed_in": "r²SCAN+U (U = 1 eV on Cr)", "starting_structure": "a measured one from the Crystallography Open Database"}, "values": {"electron_mass_mₑ": 2.2, "electron_masses_by_direction_mₑ": {"in the ab plane": 1.6, "along c": 6.2}, "electron_density_of_states_mass_mₑ": 2.3, "effective_density_of_conduction_states_at_300_K_per_cm3": 9e+19, "conduction_bottom_at": "zone-boundary point k = (0, 0, 1)", "distance_to_the_next_conduction_band_of_its_spin_eV": 0.98, "hole_mass_mₑ": 5.2, "hole_masses_by_direction_mₑ": {"in the ab plane": 3.6, "along c": 37}, "hole_density_of_states_mass_mₑ": 12, "effective_density_of_valence_states_at_300_K_per_cm3": 1.1e+21, "valence_top_at": "near k = (0.47, 0.08, 0.02)", "distance_to_the_next_valence_band_of_its_spin_eV": 1.45}, "ground_state": {"method": "r²SCAN+U", "program": "our DFT code", "energy_above_hull_meV_per_atom": 10, "magnetic_order_without_4f_moments": "antiferromagnetic", "kind_of_order_is_decided_in_this_method": false}, "notes_on_the_results": {"notes": ["The gap of these bands, 0.50 eV, is well under HSE06's, 2.17, but HSE06 can overstate the gaps of such compounds, so either may be the nearer.", "The real crystal may be a metal, without these band edges.", "The remaining notes are on the crystal's structure and ground state.", "The crystal lies 10 meV per atom above another structure of this formula, a measured one (COD 1008139) in space group I4_1/amd.", "The magnetic order is undecided, since the lowest states are too close to rank with confidence.", "The gap depends on the order: in r²SCAN+U and on the same k-points, another state, with a net moment of 1.0 μB per formula unit, has a gap that is 0.29 eV narrower.", "In our tests on oxides of tetravalent or pentavalent Cr, so narrow a gap in r²SCAN with a U was typically a quarter of HSE06's. So it may be several times too narrow, though the only one that we could set against measurement was too wide."], "on_the_method": {"known_error": "We have no test on magnets or on bands as narrow as its holes', whose masses depend strongly on the functional and the U, and whose real carriers often hop as small polarons."}}, "run_times": {"this_property": ["Our DFT code, r²SCAN+U single point with band energies, 5 runs (12 atoms, 288 k-points, spin-polarised): from 13 s (bands at 22 k-points) to 38 s (bands at 320 k-points) on 16 vCPUs (AMD EPYC), summing to 2.1 min.", "Our DFT code, r²SCAN+U single point with band energies (12 atoms, 288 k-points, bands at 1 k-point, spin-polarised): 34 s on 4 vCPUs (AMD EPYC).", "BoltzTraP2, band interpolation and Boltzmann transport (12 atoms, 4 bands, 346 irreducible k-points): 7 s on 4 vCPUs (AMD EPYC).", "Together these used 36 vCPU-minutes."]}}